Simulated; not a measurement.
{"formula": "Mg3ZnTe4", "space_group": "P-43m", "property": "piezoelectric response", "method": {"name": "r²SCAN+rVV10, from the Berry phases and stresses of strained cells, the Born charges and the vibrations at Γ, at 0 K, with the response to a field in r²SCAN", "program": "dft", "known_error": "In our tests of r²SCAN on three crystals like wurtzite, d₃₃ was 2 to 20% from the measured one, and a soft crystal's coefficients, or those whose electrons' and atoms' parts largely cancel, can be much further off."}, "notes": ["The coefficients are the independent ones of one domain, in Voigt's notation, with x along a and y in the plane of a and b. e is for a held strain, and d for a free crystal.", "The values leave out spin–orbit coupling.", "The remaining notes are on the crystal's structure and ground state.", "The gap in r²SCAN+rVV10 is typically 20 to 30% too narrow, by our tests.", "With spin–orbit coupling a gap in r²SCAN+rVV10 is usually too narrow, so it needn't be nearer the real one than the gap without."], "caution": "Some of these results are doubtful; see the notes after them.", "structure": {"cell": {"a": 6.352}, "sites": [["Mg", "3c", 0, 0.5, 0.5], ["Zn", "1a", 0, 0, 0], ["Te", "4e", 0.2421, 0.2421, 0.2421]], "relaxed_in": "r²SCAN+rVV10", "starting_structure": "a calculated one from the Alexandria database"}, "values": {"largest_longitudinal_e_C_per_m2": 0.12, "largest_longitudinal_d_pC_per_N": 2.9, "largest_shear_d_pC_per_N": 4.9, "size_of_hydrostatic_d_pC_per_N": 0.0, "largest_longitudinal_g_mV_m_per_N": 40.1, "largest_thickness_coupling_k2_percent": 0.3, "largest_shear_thickness_coupling_k2_percent": 0.7, "largest_clamped_film_e31f_C_per_m2": 0.11, "largest_harvesting_figure_GPa": 0.2, "e_C_per_m2": {"e14": 0.1}, "d_pC_per_N": {"d14": 4.9}, "elastic_constants_GPa": {"C11": 54.0, "C12": 35.4, "C44": 20.9}}, "ground_state": {"method": "r²SCAN+rVV10", "program": "dft", "energy_above_hull_meV_per_atom": 15, "magnetic_order": "none"}, "notes_on_the_results": {"notes": ["The longitudinal e is largest in size along [111], at +0.12 C/m². Of that, −0.55 comes from the electrons with the atoms held, and +0.67 from the atoms' shifts, to which the vibration at 243 cm⁻¹ (83% Mg and 16% Te, by kinetic energy) gives +0.43.", "A plate's most nearly longitudinal thickness vibration has a coupling k² of up to 0.3%, with the plate's normal along [111]. Along it, the static permittivity with the cell held is 8.0, and the stiffness against stretching is 70 GPa. A shear thickness vibration's k² is up to 0.7%, with the normal along [110]. Its motion is along (x, y, z) = (0.00, 0.00, 1.00), with an e of 0.10 C/m² in size and a stiffness at zero field of 20.9 GPa. The static permittivity along that normal is 8.0.", "In a film that its substrate holds in the plane, the transverse coefficient e₃₁,f, which is the charge on its faces for a stretch in the plane, is up to 0.11 C/m² in size, with the film's normal along [111]. With that normal, e₃₁,f is −0.11 C/m² for any stretch in the plane. Of the −0.11, +0.49 comes from the electrons with the atoms held, and −0.60 from the atoms' shifts, to which the vibration at 243 cm⁻¹ (83% Mg and 16% Te, by kinetic energy) gives −0.39. The harvesting figure e₃₁,f²/ε is up to 0.2 GPa, with the normal along (x, y, z) = (0.57, 0.57, 0.59), where the film's relative permittivity is 8.0.", "In size, the largest longitudinal d is 2.9 pC/N, along [111]. The largest voltage coefficient g of a plate with electrodes on its faces, which is d over the free crystal's permittivity, both along its normal, is 40.1 mV m/N, along [111]. The largest shear coefficient of any cut is 4.9 pC/N in size, with the field along [001], and the shear in the plane normal to the field. The crystal isn't polar, so an equal pressure on all sides gives no polarisation.", "The electrons' and the atoms' parts largely cancel, so e and the figures that follow from it are rough."]}, "run_times": {"this_property": ["r²SCAN+rVV10 finite-difference Γ-point phonons with their ground state (8 atoms, 54 k-points): 20 s on 16 vCPUs (AMD EPYC).", "r²SCAN DFPT permittivity and Born charges with their ground state (8 atoms, 54 k-points, 54-point k-mesh for the density and further k-points of its own for the field's response): 31 s on 4 vCPUs (AMD EPYC).", "r²SCAN+rVV10 single point with Berry-phase polarisation, 3 runs (8 atoms, 4×4×4 k-mesh): 25 to 45 s each on 4 vCPUs (AMD EPYC), summing to 1.9 min.", "Together these used 15 vCPU-minutes."]}}